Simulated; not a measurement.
{"fragment": "WO2Br", "formula": "WO2Br", "face": "W(110)", "about": "Part of a network of reactions for the thermal atomic layer deposition of W on itself. The slab was cut from the crystal at rev-vdW-DF2's lattice (a = 3.172 Å), and is 6.7 Å thick, with its lowest 50% of atoms held. In rev-vdW-DF2's tests of this slab with Cl, CO and an adatom, a finer k-mesh than the energies' moved an energy of adsorption by up to 0.04 eV (2.1%), a wider cell (where the site was the same) by 0.010 eV (0.5%), and more held layers by 0.02 eV (0.8%), where the percentages are of those energies' mean size.", "method": "Plane-wave PAW DFT. rev-vdW-DF2 made the structures and vibrations, from starts that learned potentials proposed, and r²SCAN+rVV10, optB88-vdW and RPBE are single points on those structures. optB88-vdW is close kin to rev-vdW-DF2, so their agreement shows little, and RPBE has no dispersion, so it binds large fragments too weakly. A star marks what is adsorbed. Each fragment is alone in its cell on a clean face, where a film that grows is crowded and rough. Energies are electronic, with no zero-point energy unless they say so. The slab is W64, with its lowest 32 atoms held, in a cell of 1.14 nm² by 25 Å, with a dipole correction. Its k-mesh is 3×3 for structures and 3×3 for energies, which are extrapolated from a Gaussian smearing of 0.2 eV. Each energy had a search for lower electronic states. rev-vdW-DF2's also tested for a magnet, and the other methods have spin only where it found one. Free molecules and solids were relaxed in rev-vdW-DF2 too, in cells and meshes of their own, and each method has one cutoff for them and the slab. Atoms count as bonded within 1.22 times the sum of their covalent radii plus 0.1 Å, and hollows of different stacking aren't told apart. Wavenumbers are with the slab held still, so by the reduced mass the stretch of a bond to one of its atoms is too low, by up to about half where that atom is much the lighter.", "search": "The learned potential PET-MAD relaxed 112 starts, which were made by docking it at random sites. It then tried 64 changes to the lowest. Another learned potential relaxed 144 more starts. DFT relaxed 5 of the proposed structures.", "known_errors": ["Against 9 binding energies of H, O and small molecules on Ru, Rh and Ir, derived from measurements, the mean absolute error was 0.33 eV (29% of the mean size) in rev-vdW-DF2, 0.49 (43%) in r²SCAN+rVV10, 0.33 (29%) in optB88-vdW and 0.29 (25%) in RPBE. In rev-vdW-DF2, all of them were too strong. RPBE's error is mostly that of NH₃ and two alkanes, which it binds too weakly or not at all. In rev-vdW-DF2, 7 differences between them of over 0.2 eV (0.61 on average) were 25% off, and 100% had the right sign. So rev-vdW-DF2 missed our pass mark (0.2 eV and 25%, with differences under 50% off and 85% right in sign). Trends between faces are barely tested. No measured case had a halogen, a precursor or a large ligand, or was on Mo or a compound.", "In all 26 whole reactions that were checked against tabulated enthalpies (of metal halides, carbonyls and RuO₄), all four methods put the way from the gaseous precursor to the film too far uphill, by a mean 1.6 to 1.9 eV a molecule (47% to 57% of the mean size). Their spread doesn't show this error, and how it's shared among the steps is unknown.", "A random 75 early fragments were searched again, about three times as hard and from another seed. In rev-vdW-DF2 that found a state over 0.1 eV lower (3% of a mean formation energy) in 6 of them, by at most 0.8 eV. The larger ones among them had had about 50 to 65 starts on PET-MAD, where later ones have 112."], "first_starts_that_became_something_else_on_PET-MAD": {"WO2* + Br*": 15, "WOBr* + O*": 3}, "adsorption_energy_eV": {"reaction": "WO2Br(g) → WO2Br*", "unpaired_electrons_in_the_gas": 1, "rev-vdW-DF2": -5.37, "r²SCAN+rVV10": -5.82, "optB88-vdW": -5.31, "RPBE": -3.95, "range": "1.87 eV, 37% of their mean size (0.51 eV without RPBE)", "signs": "agree"}, "formation_energy_eV": {"reaction": "W(solid) + HBr(g) + 2 H2O(g) → WO2Br* + 2.5 H2(g)", "rev-vdW-DF2": -3.64, "r²SCAN+rVV10": -3.87, "optB88-vdW": -3.93, "RPBE": -2.66, "range": "1.27 eV, 36% of their mean size (0.29 eV without RPBE)", "signs": "agree"}, "desorption": {"about": "Whole, by detailed balance with an ideal gas, assuming that every collision sticks with no barrier, on 15 sites a nm². It may react sooner. The adsorbate's atoms vibrate harmonically on a rigid slab, with imaginary modes and those under 50 cm⁻¹ raised to that, which understates the entropy of what is loosely bound.", "°C": [200, 300, 400], "rev-vdW-DF2_zero_point_change_on_adsorbing_eV": 0.02, "free_energy_of_adsorption_at_10_Pa_eV": {"rev-vdW-DF2": [-3.87, -3.57, -3.27], "r²SCAN+rVV10": [-4.32, -4.02, -3.72], "optB88-vdW": [-3.82, -3.51, -3.22], "RPBE": [-2.45, -2.15, -1.85]}, "log10_rate_constant_per_s": {"rev-vdW-DF2": [-37.5, -27.7, -20.9], "r²SCAN+rVV10": [-42.4, -31.7, -24.3], "optB88-vdW": [-37.0, -27.3, -20.5], "RPBE": [-22.4, -15.2, -10.2], "range": [20.0, 16.5, 14.1], "range_without_RPBE": [5.4, 4.4, 3.8]}}, "in_rev-vdW-DF2": {"bonded": "W to 4 W; O to 3 W; O to 1 W", "bonds_to_the_slab_Å": {"W1–W(s)": [2.6, 2.6, 2.87, 3.06], "O3–W(s)": [2.12, 2.13, 2.2], "O4–W(s)": [2.03]}, "own_bonds_Å": {"W1–Br2": 2.46, "W1–O3": 2.19, "W1–O4": 1.83}, "bader_charge_e": -1.48, "bader_charges_e": {"W1": 1.15, "Br2": -0.47, "O3": -1.15, "O4": -1.0}, "work_function_eV": {"clean": 5.02, "with_it": 5.35}, "d_band_centre_of_the_bonded_atoms_when_clean_eV": 0.0, "largest_move_of_a_slab_atom_Å": 0.22, "wavenumbers_cm-1": "29 40 94 114 143 215 247 295 351 409 462 696", "poses_and_their_eV_above_it_on_the_structures_mesh": [["W to 4 W; O to 3 W; O to 1 W", 0.0], ["W to 4 W; O to 1 W; O to 3 W", 0.0], ["W to 4 W; Br to 1 W; O to 1 W; O to 3 W", 0.04], ["W to 3 W; O to 1 W (×2)", 0.08], ["W to 4 W; Br to 2 W; O to 3 W; O to 1 W", 0.32]], "structure_Å": "W1 0.00 0.00 2.02; Br2 -1.41 0.35 4.00; O3 -0.47 2.04 1.36; O4 1.43 -1.13 2.20; W(s) -1.97 1.29 0.07; W(s) -1.05 -1.31 0.03; W(s) 0.92 1.26 -0.06; W(s) 1.76 -1.37 0.21; W(s) -0.14 3.80 0.09"}, "run_times": ["a search for a fragment's poses with the learned potential PET-MAD (68 atoms): 266 s on 16 vCPUs (AMD EPYC).", "relaxations with a learned potential, and not DFT (68 atoms): 26 s on one shared H100.", "rev-vdW-DF2 relaxation of a slab, 6 runs (64 to 68 atoms): 78 to 665 s each on 16 vCPUs (AMD EPYC, Intel Xeon).", "rev-vdW-DF2 single point on a slab, with a search for lower electronic states, 4 runs (64 to 68 atoms): 122 to 440 s each on 16 vCPUs (AMD EPYC, Intel Xeon).", "r²SCAN+rVV10 single point on a slab, with a search for lower electronic states, 2 runs (64 to 68 atoms): 151 to 154 s each on 16 vCPUs (AMD EPYC).", "optB88-vdW single point on a slab, with a search for lower electronic states, 2 runs (64 to 68 atoms): 45 to 91 s each on 16 vCPUs (AMD EPYC).", "RPBE single point on a slab, with a search for lower electronic states, 2 runs (64 to 68 atoms): 29 to 147 s each on 16 vCPUs (AMD EPYC).", "rev-vdW-DF2 force constants of an adsorbate by finite differences in the DFT code (68 atoms): 799 s on 16 vCPUs (AMD EPYC)."]}